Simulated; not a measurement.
{"formula": "RhTe2", "space_group": "P-3m1", "property": "vacancy", "of": {"defect": "Te vacancy", "charge": 0}, "method": {"name": "r²SCAN+rVV10 supercell, relaxed in a fixed cell", "program": "dft", "known_error": "In 25 pure metals the vacancy's energy was 0.3 eV from the measured one on average and up to 1.1 eV off; no alloy or metallic compound was checked, and of magnetic compounds only two oxides, whose O vacancies were 0.3 and 0.9 eV too high."}, "notes": ["It is in a supercell of 54 atoms that repeats every 11.8 Å.", "In the compound the chemical potential of Te is at most its element's, and wherever it is lower, the vacancy costs less by as much.", "The values leave out spin–orbit coupling.", "The remaining notes are on the crystal's structure and ground state.", "A real form can lie above another if it is made at high pressure or temperature. DFT can also misrank two forms, as r²SCAN puts rutile above anatase, and hcp Co above bcc."], "values": {"formation_energy_with_its_atom_put_in_its_element_eV": 2.25, "the_same_with_no_atom_moved_eV": 2.38, "element_as": "trigonal Te (space group P3_121)", "change_of_net_moment_muB": 0.0}, "structure": {"cell": {"a": 3.922, "c": 5.405}, "sites": [["Rh", "1a", 0, 0, 0], ["Te", "2d", "1/3", "2/3", 0.254]], "relaxed_in": "r²SCAN+rVV10", "starting_structure": "a calculated one from the Materials Project"}, "ground_state": {"method": "r²SCAN+rVV10", "program": "dft", "energy_above_hull_meV_per_atom": 38, "magnetic_order": "none"}, "notes_on_the_results": {"notes": ["Relaxing moves the nearest atoms: 3 Rh by 0.06 Å outwards.", "A learned potential (PET-OMat) gave DFT its first guess, and found no other low minimum by pushing the atoms around this vacancy.", "The remaining notes are on the crystal's structure and ground state.", "The crystal lies 38 meV per atom above another structure of this formula, one built by analogy with a form of IrTe₂, in space group C2/m."]}, "run_times": {"this_property": ["The learned potential PET-OMat, relaxations of a supercell with a vacancy (53 atoms, 1 defect position): 31 s on 16 vCPUs (AMD EPYC).", "r²SCAN+rVV10 relaxation in a fixed cell, 2 runs (16 k-points): 48 s (53 atoms, 6 steps) and 60 s (54 atoms, 4 steps) on 16 vCPUs (Intel Xeon).", "r²SCAN+rVV10 single point, 4 runs (53 atoms): from 30 s (16 k-points) to 2.5 min (5×5×5 k-mesh) on 16 vCPUs (Intel Xeon), summing to 5.7 min.", "r²SCAN+rVV10 single point, 2 runs (3 atoms): 7 s (288 k-points) and 18 s (2,250 k-points) on 4 vCPUs (Intel Xeon).", "Together these used 2.2 vCPU-hours.", "Its runs, timed or not, include those on the perfect crystal, but not any shared ones behind its element's energy."]}}